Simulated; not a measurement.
{"fragment": "RuCl2(CO)2", "formula": "RuC2O2Cl2", "covered_by": "Cl*, 6 in the cell, or 5.9 a nm²", "face": "Ru(0001)", "about": "Part of a network of reactions for the thermal atomic layer deposition of Ru on itself. The slab was cut from the crystal at rev-vdW-DF2's lattice (a = 2.711, c = 4.276 Å), and is 6.4 Å thick, with its lowest 50% of atoms held. In rev-vdW-DF2's tests of this slab with Cl, CO and an adatom, a finer k-mesh than the energies' moved an energy of adsorption by up to 0.01 eV (0.5%), a wider cell (where the site was the same) by 0.01 eV (0.6%), and more held layers by 0.07 eV (3.3%), where the percentages are of those energies' mean size.", "method": "Plane-wave PAW DFT in our DFT code. rev-vdW-DF2 made the structures and vibrations, from starts that learned potentials proposed, and r²SCAN+rVV10, optB88-vdW and RPBE are single points on those structures. optB88-vdW is close kin to rev-vdW-DF2, so their agreement shows little. RPBE has no dispersion, so it binds large fragments too weakly, to the slab and to each other. A star marks what is adsorbed. Energies are electronic, with no zero-point energy unless they say so. PET-MAD ran with D3 dispersion. The slab is Ru64, with its lowest 32 atoms held, in a cell of 1.02 nm² by 25 Å, with a dipole correction. Its k-mesh is 2×2 shifted for structures and 3×3 shifted for energies, which are extrapolated from a Gaussian smearing of 0.2 eV. Each energy had a search for lower electronic states. rev-vdW-DF2's also tested for a magnet, and the other methods have spin only where it found one. In a bond or a structure the slab's atoms are marked (s) and the layer's (l), and z is from the slab's highest atom under the layer alone. Atoms count as bonded within 1.22 times the sum of their covalent radii plus 0.1 Å, and hollows of different stacking aren't told apart. Wavenumbers are with the slab held still, so by the reduced mass the stretch of a bond to one of its atoms is too low, by up to about half where that atom is much the lighter. The layer is held still too, so the stretch of a heavy atom's bond to one of its light atoms can be several times too low. The layer's copies are spectators, and whatever the equation names is added to them. Every structure has that same count, which stay whole on the slab but are arranged anew, and its energy is taken against the layer alone, as its own search arranged it, which needn't be the lowest way. What is added can squeeze the spectators into the rest of a small cell, which can cost more than on a wide face at this coverage. Only a metal atom that is added, bare or in a complex, may bond to spectators, and not if one of its ligands is their like. Any other bond to one counts as another species, and so as another step. Whether such a layer would form, or last at a process's temperature, isn't tested here.", "the_layer_alone_in_rev-vdW-DF2": {"copies_by_their_bonds": {"Cl to 3 Ru": 4, "Cl to 2 Ru": 2}}, "known_errors": ["Against 9 binding energies of H, O and small molecules on Ru, Rh and Ir, derived from measurements, the mean absolute error was 0.33 eV (29% of the mean size) in rev-vdW-DF2, 0.49 (43%) in r²SCAN+rVV10, 0.33 (29%) in optB88-vdW and 0.29 (25%) in RPBE. In rev-vdW-DF2, all of them were too strong. RPBE's error is mostly that of NH₃ and two alkanes, which it binds too weakly or not at all. In rev-vdW-DF2, 7 differences between them of over 0.2 eV (0.61 on average) were 25% off, and 100% had the right sign. So rev-vdW-DF2 missed our pass mark (0.2 eV and 25%, with differences under 50% off and 85% right in sign). Trends between faces are barely tested. No measured case had a halogen, a precursor or a large ligand, or was on Mo or a compound.", "In all 26 whole reactions that were checked against tabulated enthalpies (of metal halides, carbonyls and RuO₄), all four methods put the way from the gaseous precursor to the film too far uphill, by a mean 1.6 to 1.9 eV a molecule (47% to 57% of the mean size). Their spread doesn't show this error, and how it's shared among the steps is unknown.", "That check is of clean faces. Among spectators only two values were checked, water's binding among O on Ru and CO's barrier to burning among O on Rh (with 0.44 of a layer, against the measured 0.5), and the mean absolute error was 0.18 eV (20% of the mean size) in rev-vdW-DF2, 0.33 (37%) in r²SCAN+rVV10, 0.18 (21%) in optB88-vdW and 0.27 (30%) in RPBE. These are too few for a pass.", "A lower arrangement may exist. A fragment that is no step's reactant has seldom had such a start.", "Of 161 random states and tops on covered faces, a search twice as long from another seed found one lower by over 0.1 eV for 29 (18%), by 1.12 eV at most, and only a higher one for 25. It found one for 1 of the 2 that had none.", "In 14 random cases with no spin in the narrower cells, VASP's r²SCAN+rVV10 gave the saddles' heights over their two ends within 0.008 eV of this program's on average (1.0% of their mean size), and 0.04 eV at worst."], "search": "The learned potential PET-MAD relaxed 56 starts, and then 32 changes to the lowest. Some were set aside, as it bonded to a spectator (14 starts); it broke up (1 start). Another learned potential relaxed the lowest again. DFT relaxed 4 of the proposed structures.", "reaction": "Ru(solid) + 2 CH4(g) + 2 H2O(g) + 2 HCl(g) → RuCl2(CO)2* + 7 H2(g)", "its_energy_eV": {"covered": {"rev-vdW-DF2": 2.26, "r²SCAN+rVV10": 2.45, "optB88-vdW": 1.82, "RPBE": 4.36, "range": "2.54 eV, 93% of their mean size (0.63 eV without RPBE)", "signs": "agree"}, "clean": {"rev-vdW-DF2": -0.18, "r²SCAN+rVV10": -0.19, "optB88-vdW": -0.42, "RPBE": 1.68}}, "rise_from_the_clean_face_eV": {"rev-vdW-DF2": 2.44, "r²SCAN+rVV10": 2.64, "optB88-vdW": 2.24, "RPBE": 2.68, "range": "0.44 eV, 18% of their mean size (0.40 eV without RPBE)", "signs": "agree"}, "in_rev-vdW-DF2": {"bonded": "Ru to 1 Ru; Cl to 1 Ru (×2)", "bonded_on_the_clean_face": "Ru to 3 Ru; C to 1 Ru (×2); Cl to 2 Ru (×2)", "bonds_to_the_slab_Å": {"Ru1–Ru(s)": [2.64], "Cl6–Ru(s)": [2.39], "Cl7–Ru(s)": [2.39]}, "own_bonds_Å": {"Ru1–C2": 1.85, "C2–O3": 1.16, "Ru1–C4": 1.85, "C4–O5": 1.16, "Ru1–Cl6": 2.45, "Ru1–Cl7": 2.45}, "bader_charge_e": -0.57, "bader_charges_e": {"Ru1": 0.66, "C2": 0.94, "O3": -1.09, "C4": 0.94, "O5": -1.09, "Cl6": -0.46, "Cl7": -0.46}, "work_function_eV": {"the_layer_alone": 5.26, "with_it": 5.66}, "wavenumbers_cm-1": "56 62 74 90 106 120 131 151 153 211 227 249 262 418 462 467 519 548 605 1940 1995", "to_the_nearest_spectators_Å": ["C4–Cl(l) 2.96", "C2–Cl(l) 2.96", "O5–Cl(l) 3.14"], "structure_Å": "Ru1 0.00 0.00 2.52; C2 -1.19 1.20 3.27; O3 -1.78 1.94 3.94; C4 1.19 1.21 3.27; O5 1.78 1.94 3.94; Cl6 1.65 -1.81 2.38; Cl7 -1.65 -1.81 2.38; Ru(s) 0.00 0.92 0.04; Ru(s) 1.37 -1.46 0.03; Ru(s) -1.37 -1.46 0.03; Cl(l) 3.86 0.92 2.03; Cl(l) -3.86 0.94 2.03; Cl(l) 1.94 4.42 2.02"}, "run_times": ["a search for a fragment's layers with the learned potential PET-MAD (77 atoms): 969 s on 16 vCPUs (AMD EPYC).", "anneals by molecular dynamics, and relaxations with a learned potential, and not DFT (70 atoms): 92 s on one shared H100.", "relaxations with a learned potential, and not DFT, 2 runs (70 to 77 atoms): 1 to 3 s each on one shared H100.", "rev-vdW-DF2 relaxation of a slab in our DFT code, 8 runs (70 to 77 atoms): 33 to 673 s each on 16 vCPUs (AMD EPYC, Intel Xeon).", "rev-vdW-DF2 single point on a slab in our DFT code, with a search for lower electronic states, 4 runs (70 to 77 atoms): 27 to 819 s each on 16 vCPUs (AMD EPYC, Intel Xeon).", "a search for a fragment's poses with the learned potential PET-MAD (71 atoms): 503 s on 16 vCPUs (AMD EPYC).", "a search for a fragment's poses among spectators with the learned potential PET-MAD (77 atoms): 231 s on 16 vCPUs (AMD EPYC).", "r²SCAN+rVV10 single point on a slab in our DFT code, with a search for lower electronic states, 2 runs (70 to 77 atoms): 141 to 259 s each on 16 vCPUs (AMD EPYC).", "optB88-vdW single point on a slab in our DFT code, with a search for lower electronic states, 2 runs (70 to 77 atoms): 41 to 73 s each on 16 vCPUs (AMD EPYC).", "RPBE single point on a slab in our DFT code, with a search for lower electronic states, 2 runs (70 to 77 atoms): 38 to 41 s each on 16 vCPUs (AMD EPYC).", "rev-vdW-DF2 force constants of an adsorbate by finite differences in our DFT code, 2 runs (77 atoms): 302 to 543 s each on 16 vCPUs (AMD EPYC, Intel Xeon)."]}